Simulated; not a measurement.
{"material": "amorphous SiTiO₄ on GaN", "family": "amorphous insulators on GaN and silicon carbide", "design": {"channel": "GaN", "host": "Si", "guest": "Ti", "share": 0.5, "nitrogen": 0}, "what": "one periodic stack of amorphous SiTiO₄ and GaN(0001), with two interfaces", "formula": "Ga120Ti19H18N120O85Si19", "method": "Quenched from the melt with the learned potential PET-MAD, and partly relaxed in r²SCAN with the channel's inner planes held. The barriers use this stack's line-up, HSE06 edges for the channel, and dielectric-dependent PBE0 edges for the vibrating glass. The channel is two mirrored halves, whose backs are capped with hydrogen and face each other across a gap.", "check_against_measurements": {"summary": "Barriers for holes were compared with 18 photoemission values from three groups, mostly of simple oxides on GaN. A change of insulator within one group's values was 0.63 eV off, against 1.03 eV for predicting no change, but among the metal oxides alone it was hardly better than predicting no change. Barriers for electrons failed the same check (1.6 eV off, no better than no change), and oxynitrides, the interface's own dipole and the other properties are unchecked.", "properties": {"barrier for holes": {"bar": "missed, with an error in a change of 0.63 eV, where 0.5 was allowed and predicting no change gives 1.03", "least_change_taken_as_resolved": "0.65 eV"}}, "failed": {"barrier for electrons": "an error in a change of 1.63 eV, against a bar of 0.50 and 1.60 for predicting no change"}}, "known_limit": "Against 12 measured cases on GaN and SiC, ten of this method's conduction edges were within about 0.8 eV, as often high as low. MgO's was about 3 eV too low, and that of an oxide of Al and Ti 1.5 eV too high. So a change in the barrier for electrons between insulators was no better than predicting none.", "caveats": ["By our own rule, a cell is partly crystallised if its cations' strongest Bragg peak is over half a perfect crystal's. Glassy ones have 0.15 to 0.4 of it, and some lie between.", "The hybrid's gaps of these glasses can miss those of real films by about 2 eV either way. Silica's is 9.9 eV against a measured 8.9 (Afanas'ev and Stesmans, 2000), and MgO's barriers on GaN are 2.3 eV for holes and 0.1 for electrons, against a measured 1.2 and 2.8 (Supardan and colleagues, 2019)."], "against_photoemission": "This very pair wasn't compared. In the check's SiO₂ on GaN, the barrier for holes is within 0.1 eV of the median of 2 series of measurements (whose values span 1.2 eV). In the check's TiO₂ on GaN, the insulator's conduction edge over the channel's valence edge is 0.53 eV above one group's measured value, and the barrier for holes is 0.34 eV above one group's measured value. This design may miss by another amount.", "quench_ps": 13.8, "partly_crystallised": false, "strongest_bragg_peak_of_the_cations": 0.248, "barriers_ev": {"electrons": 1.219, "holes": 2.204}, "r2scan_gap_at_one_k_point_ev": 1.778, "largest_force_left_ev_angstrom": 0.121, "structure_from_learned_potential": {"lattice_angstrom": [[9.567, 5.524, 0.0], [-9.567, 5.524, 0.0], [0.0, 0.0, 47.25]], "sites_fractional": [["Ga", 0.9996, 0.5012, 0.5924], ["Ga", 0.1658, 0.8334, 0.5922], ["Ga", 0.9995, 0.0018, 0.5932], ["Ga", 0.1685, 0.3398, 0.5947], ["Ga", 0.3324, 0.6668, 0.5935], ["Ga", 0.3392, 0.1675, 0.5939], ["Ga", 0.4983, 0.4966, 0.5958], ["Ga", 0.6636, 0.8312, 0.5936], ["Ga", 0.5019, 0.9969, 0.5934], ["Ga", 0.6708, 0.3385, 0.593], ["Ga", 0.8401, 0.6718, 0.5911], ["Ga", 0.8374, 0.1672, 0.5918], ["N", 0.1661, 0.6681, 0.5794], ["N", 0.3367, 0.9994, 0.5799], ["N", 0.1705, 0.1708, 0.5823], ["N", 0.337, 0.5022, 0.5802], ["N", 0.4983, 0.8317, 0.5795], ["N", 0.5025, 0.3338, 0.5801], ["N", 0.6669, 0.6645, 0.5816], ["N", 0.8311, 0.9961, 0.5794], ["N", 0.6672, 0.167, 0.5814], ["N", 0.8363, 0.5031, 0.5785], ["N", 0.004, 0.8402, 0.5785], ["N", 0.0009, 0.3353, 0.5792], ["Ga", 0.1667, 0.6668, 0.5385], ["Ga", 0.334, 0.9999, 0.5388], ["Ga", 0.1674, 0.1677, 0.5397], ["Ga", 0.3341, 0.5003, 0.5393], ["Ga", 0.4994, 0.8328, 0.5386], ["Ga", 0.5004, 0.3339, 0.539], ["Ga", 0.6658, 0.6658, 0.5394], ["Ga", 0.8329, 0.9988, 0.5385], ["Ga", 0.6665, 0.1666, 0.5391], ["Ga", 0.8341, 0.5002, 0.538], ["Ga", 0.0009, 0.8346, 0.538], ["Ga", 0.0007, 0.334, 0.5385], ["N", 0.0, 0.5, 0.5253], ["N", 0.1667, 0.8333, 0.5253], ["N", 0.0, 0.0, 0.5253], ["N", 0.1667, 0.3333, 0.5253], ["N", 0.3333, 0.6667, 0.5253], ["N", 0.3333, 0.1667, 0.5253], ["N", 0.5, 0.5, 0.5253], ["N", 0.6667, 0.8333, 0.5253], ["N", 0.5, 0.0, 0.5253], ["N", 0.6667, 0.3333, 0.5253], ["N", 0.8333, 0.6667, 0.5253], ["N", 0.8333, 0.1667, 0.5253], ["Ga", 0.0, 0.5, 0.4839], ["Ga", 0.1667, 0.8333, 0.4839], ["Ga", 0.0, 0.0, 0.4839], ["Ga", 0.1667, 0.3333, 0.4839], ["Ga", 0.3333, 0.6667, 0.4839], ["Ga", 0.3333, 0.1667, 0.4839], ["Ga", 0.5, 0.5, 0.4839], ["Ga", 0.6667, 0.8333, 0.4839], ["Ga", 0.5, 0.0, 0.4839], ["Ga", 0.6667, 0.3333, 0.4839], ["Ga", 0.8333, 0.6667, 0.4839], ["Ga", 0.8333, 0.1667, 0.4839], ["N", 0.1667, 0.6667, 0.4703], ["N", 0.3333, 1.0, 0.4703], ["N", 0.1667, 0.1667, 0.4703], ["N", 0.3333, 0.5, 0.4703], ["N", 0.5, 0.8333, 0.4703], ["N", 0.5, 0.3333, 0.4703], ["N", 0.6667, 0.6667, 0.4703], ["N", 0.8333, 1.0, 0.4703], ["N", 0.6667, 0.1667, 0.4703], ["N", 0.8333, 0.5, 0.4703], ["N", 0.0, 0.8333, 0.4703], ["N", 1.0, 0.3333, 0.4703], ["Ga", 0.1667, 0.6667, 0.4289], ["Ga", 0.3333, 1.0, 0.4289], ["Ga", 0.1667, 0.1667, 0.4289], ["Ga", 0.3333, 0.5, 0.4289], ["Ga", 0.5, 0.8333, 0.4289], ["Ga", 0.5, 0.3333, 0.4289], ["Ga", 0.6667, 0.6667, 0.4289], ["Ga", 0.8333, 1.0, 0.4289], ["Ga", 0.6667, 0.1667, 0.4289], ["Ga", 0.8333, 0.5, 0.4289], ["Ga", 0.0, 0.8333, 0.4289], ["Ga", 1.0, 0.3333, 0.4289], ["N", 0.0, 0.5, 0.4154], ["N", 0.1667, 0.8333, 0.4154], ["N", 0.0, 0.0, 0.4154], ["N", 0.1667, 0.3333, 0.4154], ["N", 0.3333, 0.6667, 0.4154], ["N", 0.3333, 0.1667, 0.4154], ["N", 0.5, 0.5, 0.4154], ["N", 0.6667, 0.8333, 0.4154], ["N", 0.5, 0.0, 0.4154], ["N", 0.6667, 0.3333, 0.4154], ["N", 0.8333, 0.6667, 0.4154], ["N", 0.8333, 0.1667, 0.4154], ["Ga", 0.0, 0.5, 0.3739], ["Ga", 0.1667, 0.8333, 0.3739], ["Ga", 0.0, 0.0, 0.3739], ["Ga", 0.1667, 0.3333, 0.3739], ["Ga", 0.3333, 0.6667, 0.3739], ["Ga", 0.3333, 0.1667, 0.3739], ["Ga", 0.5, 0.5, 0.3739], ["Ga", 0.6667, 0.8333, 0.3739], ["Ga", 0.5, 0.0, 0.3739], ["Ga", 0.6667, 0.3333, 0.3739], ["Ga", 0.8333, 0.6667, 0.3739], ["Ga", 0.8333, 0.1667, 0.3739], ["N", 0.1667, 0.6667, 0.3604], ["N", 0.3333, 1.0, 0.3604], ["N", 0.1667, 0.1667, 0.3604], ["N", 0.3333, 0.5, 0.3604], ["N", 0.5, 0.8333, 0.3604], ["N", 0.5, 0.3333, 0.3604], ["N", 0.6667, 0.6667, 0.3604], ["N", 0.8333, 1.0, 0.3604], ["N", 0.6667, 0.1667, 0.3604], ["N", 0.8333, 0.5, 0.3604], ["N", 0.0, 0.8333, 0.3604], ["N", 1.0, 0.3333, 0.3604], ["H", 0.3333, 1.0, 0.3388], ["H", 0.1667, 0.1667, 0.3388], ["H", 0.3333, 0.5, 0.3388], ["H", 0.5, 0.8333, 0.3388], ["H", 0.6667, 0.6667, 0.3388], ["H", 0.6667, 0.1667, 0.3388], ["H", 0.8333, 0.5, 0.3388], ["H", 0.0, 0.8333, 0.3388], ["H", 1.0, 0.3333, 0.3388], ["Ga", 0.9966, 0.5023, 0.999], ["Ga", 0.1619, 0.8355, 0.9979], ["Ga", 0.9933, 0.9952, 0.0013], ["Ga", 0.1639, 0.3314, 0.0069], ["Ga", 0.3285, 0.6647, 0.0], ["Ga", 0.3306, 0.1631, 0.0018], ["Ga", 0.4967, 0.4935, 0.0], ["Ga", 0.6583, 0.8265, 0.9984], ["Ga", 0.4958, 0.9963, 0.0003], ["Ga", 0.6621, 0.3349, 0.9988], ["Ga", 0.8284, 0.6632, 0.9994], ["Ga", 0.8322, 0.1657, 0.9988], ["N", 0.1642, 0.669, 0.0125], ["N", 0.3295, 0.9969, 0.014], ["N", 0.1634, 0.1639, 0.0147], ["N", 0.3315, 0.4975, 0.0146], ["N", 0.4961, 0.8297, 0.0139], ["N", 0.4958, 0.3309, 0.0147], ["N", 0.6612, 0.6627, 0.0132], ["N", 0.8232, 0.9946, 0.0132], ["N", 0.6654, 0.1675, 0.0119], ["N", 0.829, 0.4968, 0.0139], ["N", 0.9947, 0.83, 0.0138], ["N", 0.9981, 0.3354, 0.0136], ["Ga", 0.1664, 0.6676, 0.0541], ["Ga", 0.3326, 0.9987, 0.0549], ["Ga", 0.1665, 0.1651, 0.056], ["Ga", 0.335, 0.5013, 0.0557], ["Ga", 0.5003, 0.833, 0.0547], ["Ga", 0.5003, 0.3337, 0.0552], ["Ga", 0.6666, 0.6667, 0.0544], ["Ga", 0.831, 0.9987, 0.0544], ["Ga", 0.6665, 0.1673, 0.0539], ["Ga", 0.8324, 0.4996, 0.0546], ["Ga", 0.9995, 0.8322, 0.0547], ["Ga", 0.998, 0.3339, 0.0554], ["N", 0.0, 0.5, 0.0685], ["N", 0.1667, 0.8333, 0.0685], ["N", 0.0, 0.0, 0.0685], ["N", 0.1667, 0.3333, 0.0685], ["N", 0.3333, 0.6667, 0.0685], ["N", 0.3333, 0.1667, 0.0685], ["N", 0.5, 0.5, 0.0685], ["N", 0.6667, 0.8333, 0.0685], ["N", 0.5, 0.0, 0.0685], ["N", 0.6667, 0.3333, 0.0685], ["N", 0.8333, 0.6667, 0.0685], ["N", 0.8333, 0.1667, 0.0685], ["Ga", 0.0, 0.5, 0.1099], ["Ga", 0.1667, 0.8333, 0.1099], ["Ga", 0.0, 0.0, 0.1099], ["Ga", 0.1667, 0.3333, 0.1099], ["Ga", 0.3333, 0.6667, 0.1099], ["Ga", 0.3333, 0.1667, 0.1099], ["Ga", 0.5, 0.5, 0.1099], ["Ga", 0.6667, 0.8333, 0.1099], ["Ga", 0.5, 0.0, 0.1099], ["Ga", 0.6667, 0.3333, 0.1099], ["Ga", 0.8333, 0.6667, 0.1099], ["Ga", 0.8333, 0.1667, 0.1099], ["N", 0.1667, 0.6667, 0.1235], ["N", 0.3333, 1.0, 0.1235], ["N", 0.1667, 0.1667, 0.1235], ["N", 0.3333, 0.5, 0.1235], ["N", 0.5, 0.8333, 0.1235], ["N", 0.5, 0.3333, 0.1235], ["N", 0.6667, 0.6667, 0.1235], ["N", 0.8333, 1.0, 0.1235], ["N", 0.6667, 0.1667, 0.1235], ["N", 0.8333, 0.5, 0.1235], ["N", 0.0, 0.8333, 0.1235], ["N", 1.0, 0.3333, 0.1235], ["Ga", 0.1667, 0.6667, 0.1649], ["Ga", 0.3333, 1.0, 0.1649], ["Ga", 0.1667, 0.1667, 0.1649], ["Ga", 0.3333, 0.5, 0.1649], ["Ga", 0.5, 0.8333, 0.1649], ["Ga", 0.5, 0.3333, 0.1649], ["Ga", 0.6667, 0.6667, 0.1649], ["Ga", 0.8333, 1.0, 0.1649], ["Ga", 0.6667, 0.1667, 0.1649], ["Ga", 0.8333, 0.5, 0.1649], ["Ga", 0.0, 0.8333, 0.1649], ["Ga", 1.0, 0.3333, 0.1649], ["N", 0.0, 0.5, 0.1784], ["N", 0.1667, 0.8333, 0.1784], ["N", 0.0, 0.0, 0.1784], ["N", 0.1667, 0.3333, 0.1784], ["N", 0.3333, 0.6667, 0.1784], ["N", 0.3333, 0.1667, 0.1784], ["N", 0.5, 0.5, 0.1784], ["N", 0.6667, 0.8333, 0.1784], ["N", 0.5, 0.0, 0.1784], ["N", 0.6667, 0.3333, 0.1784], ["N", 0.8333, 0.6667, 0.1784], ["N", 0.8333, 0.1667, 0.1784], ["Ga", 0.0, 0.5, 0.2199], ["Ga", 0.1667, 0.8333, 0.2199], ["Ga", 0.0, 0.0, 0.2199], ["Ga", 0.1667, 0.3333, 0.2199], ["Ga", 0.3333, 0.6667, 0.2199], ["Ga", 0.3333, 0.1667, 0.2199], ["Ga", 0.5, 0.5, 0.2199], ["Ga", 0.6667, 0.8333, 0.2199], ["Ga", 0.5, 0.0, 0.2199], ["Ga", 0.6667, 0.3333, 0.2199], ["Ga", 0.8333, 0.6667, 0.2199], ["Ga", 0.8333, 0.1667, 0.2199], ["N", 0.1667, 0.6667, 0.2334], ["N", 0.3333, 1.0, 0.2334], ["N", 0.1667, 0.1667, 0.2334], ["N", 0.3333, 0.5, 0.2334], ["N", 0.5, 0.8333, 0.2334], ["N", 0.5, 0.3333, 0.2334], ["N", 0.6667, 0.6667, 0.2334], ["N", 0.8333, 1.0, 0.2334], ["N", 0.6667, 0.1667, 0.2334], ["N", 0.8333, 0.5, 0.2334], ["N", 0.0, 0.8333, 0.2334], ["N", 1.0, 0.3333, 0.2334], ["H", 0.3333, 1.0, 0.255], ["H", 0.1667, 0.1667, 0.255], ["H", 0.3333, 0.5, 0.255], ["H", 0.5, 0.8333, 0.255], ["H", 0.6667, 0.6667, 0.255], ["H", 0.6667, 0.1667, 0.255], ["H", 0.8333, 0.5, 0.255], ["H", 0.0, 0.8333, 0.255], ["H", 1.0, 0.3333, 0.255], ["O", 0.7326, 0.8532, 0.7223], ["Ti", 0.0057, 0.525, 0.8272], ["O", 0.2844, 0.2968, 0.8284], ["Ti", 0.1638, 0.8262, 0.8098], ["O", 0.614, 0.7761, 0.9598], ["O", 0.4742, 0.5091, 0.6994], ["O", 0.489, 0.6607, 0.9163], ["O", 0.1255, 0.7037, 0.8385], ["O", 0.0752, 0.2107, 0.925], ["O", 0.3127, 0.8469, 0.7874], ["Ti", 0.8423, 0.5306, 0.6514], ["O", 0.9861, 0.5208, 0.9611], ["O", 0.9742, 0.3926, 0.7939], ["O", 0.7457, 0.315, 0.7348], ["O", 0.4716, 0.4874, 0.9597], ["O", 0.0152, 0.5133, 0.6325], ["Ti", 0.3421, 0.9973, 0.6505], ["O", 0.7224, 0.3912, 0.6301], ["O", 0.1738, 0.9705, 0.6755], ["O", 0.7108, 0.0013, 0.6716], ["O", 0.6243, 0.817, 0.6315], ["Si", 0.8951, 0.9093, 0.7154], ["Ti", 0.708, 0.2507, 0.9001], ["O", 0.5318, 0.1772, 0.9196], ["Si", 0.1709, 0.1633, 0.9073], ["O", 0.6473, 0.2737, 0.8663], ["Ti", 0.6531, 0.8438, 0.9155], ["Si", 0.8926, 0.8447, 0.8138], ["Ti", 0.4573, 0.985, 0.9263], ["Si", 0.9414, 0.1031, 0.9448], ["O", 0.7152, 0.5825, 0.6639], ["O", 0.3178, 0.2489, 0.694], ["Si", 0.6769, 0.413, 0.8498], ["O", 0.001, 0.0267, 0.9644], ["Si", 0.4233, 0.1952, 0.7587], ["O", 0.4908, 0.3341, 0.7381], ["Si", 0.3906, 0.3719, 0.7186], ["O", 0.4902, 0.5185, 0.7963], ["O", 0.9832, 0.9836, 0.6326], ["O", 0.0537, 0.4206, 0.8513], ["O", 0.8497, 0.2126, 0.8877], ["O", 0.1491, 0.5129, 0.6781], ["Ti", 0.8918, 0.0754, 0.659], ["Ti", 0.974, 0.2415, 0.8623], ["O", 0.249, 0.6001, 0.7666], ["O", 0.7708, 0.1544, 0.7754], ["O", 0.2916, 0.0707, 0.7418], ["O", 0.3734, 0.2398, 0.7863], ["Si", 0.6745, 0.1645, 0.7509], ["O", 0.4704, 0.4529, 0.6334], ["O", 0.7419, 0.7839, 0.7968], ["O", 0.6495, 0.0588, 0.7254], ["O", 1.0, 0.0665, 0.7274], ["O", 0.8215, 0.9847, 0.9254], ["Si", 0.4669, 0.6294, 0.9493], ["Si", 0.7074, 0.6876, 0.8617], ["O", 0.0344, 0.6092, 0.7291], ["Si", 0.9422, 0.6707, 0.7146], ["O", 0.0087, 0.7231, 0.9171], ["O", 0.0257, 0.1971, 0.7812], ["O", 0.5915, 0.3338, 0.6876], ["Si", 0.428, 0.3624, 0.8101], ["Ti", 0.1586, 0.1119, 0.8378], ["O", 0.4221, 0.052, 0.6863], ["O", 0.9125, 0.9197, 0.6808], ["O", 0.8509, 0.756, 0.843], ["Si", 0.5773, 0.6824, 0.8071], ["O", 0.1267, 0.0019, 0.913], ["Ti", 0.0668, 0.5339, 0.7626], ["O", 0.1584, 0.3766, 0.6319], ["Si", 0.1387, 0.8718, 0.9272], ["Si", 0.57, 0.8892, 0.6537], ["O", 0.8298, 0.4776, 0.8348], ["Si", 0.3797, 0.7577, 0.7741], ["Ti", 0.4684, 0.3005, 0.9409], ["O", 0.008, 0.8296, 0.7958], ["O", 0.3361, 0.2707, 0.9102], ["O", 0.2646, 0.3512, 0.7391], ["O", 0.9064, 0.6946, 0.6284], ["O", 0.9772, 0.697, 0.6803], ["O", 0.1087, 0.1647, 0.8735], ["O", 0.9755, 0.2291, 0.6834], ["O", 0.3329, 0.6283, 0.9627], ["O", 0.9834, 0.0117, 0.8228], ["O", 0.2965, 0.655, 0.6317], ["Ti", 0.5389, 0.4522, 0.6678], ["O", 0.7789, 0.5531, 0.7191], ["O", 0.6739, 0.5308, 0.8698], ["Ti", 0.8907, 0.572, 0.9387], ["O", 0.8655, 0.151, 0.6292], ["O", 0.8752, 0.1853, 0.9613], ["O", 0.4829, 0.9703, 0.9624], ["O", 0.0482, 0.6324, 0.7901], ["O", 0.0226, 0.3601, 0.7362], ["O", 0.5348, 0.1462, 0.7656], ["Ti", 0.0, 0.3882, 0.6975], ["Ti", 0.5833, 0.8792, 0.715], ["O", 0.8175, 0.6487, 0.9611], ["O", 0.2221, 0.997, 0.8313], ["O", 0.5581, 0.3651, 0.8259], ["O", 0.4905, 0.962, 0.6349], ["O", 0.726, 0.7882, 0.8872], ["O", 0.2823, 0.8892, 0.9133], ["O", 0.4587, 0.8084, 0.7437], ["O", 0.851, 0.4136, 0.6855], ["O", 0.8767, 0.1756, 0.8285], ["O", 0.9599, 0.815, 0.727], ["Si", 0.9065, 0.2233, 0.796], ["O", 0.7961, 0.4202, 0.9122], ["Ti", 0.0111, 0.8524, 0.6542], ["Ti", 0.0809, 0.2325, 0.7452], ["Ti", 0.2934, 0.0787, 0.7031], ["O", 0.6305, 0.3572, 0.9614], ["O", 0.3436, 0.1805, 0.9632], ["O", 0.3792, 0.1472, 0.6316], ["O", 0.1729, 0.8645, 0.6313], ["Si", 0.7232, 0.3946, 0.7083], ["O", 0.4789, 0.8082, 0.6815], ["Si", 0.1621, 0.5158, 0.6435], ["O", 0.1556, 0.874, 0.961], ["O", 0.4888, 0.7529, 0.7962], ["O", 0.5826, 0.6751, 0.8411], ["O", 0.5793, 0.9563, 0.9054]]}, "structure_after_r2scan": {"lattice_angstrom": [[9.567, 5.524, 0.0], [-9.567, 5.524, 0.0], [0.0, 0.0, 47.25]], "sites_fractional": [["Ga", 0.0011, 0.5009, 0.5925], ["Ga", 0.167, 0.8336, 0.5923], ["Ga", 0.0, 0.0011, 0.5936], ["Ga", 0.1693, 0.3388, 0.5949], ["Ga", 0.3328, 0.666, 0.5938], ["Ga", 0.3404, 0.1674, 0.5946], ["Ga", 0.4989, 0.4961, 0.5956], ["Ga", 0.6642, 0.8305, 0.5937], ["Ga", 0.503, 0.9961, 0.5938], ["Ga", 0.6714, 0.3378, 0.5934], ["Ga", 0.841, 0.6713, 0.5913], ["Ga", 0.8386, 0.1668, 0.5924], ["N", 0.1669, 0.668, 0.5795], ["N", 0.3383, 0.9999, 0.5803], ["N", 0.1714, 0.1701, 0.5825], ["N", 0.3374, 0.5017, 0.5803], ["N", 0.4988, 0.8311, 0.5797], ["N", 0.5032, 0.3328, 0.5803], ["N", 0.6679, 0.6643, 0.5816], ["N", 0.8321, 0.996, 0.5796], ["N", 0.6683, 0.1665, 0.5817], ["N", 0.8372, 0.5026, 0.5788], ["N", 0.0049, 0.8398, 0.5787], ["N", 0.0018, 0.3348, 0.5793], ["Ga", 0.1668, 0.6669, 0.5386], ["Ga", 0.3343, 0.0002, 0.5389], ["Ga", 0.1677, 0.1677, 0.5398], ["Ga", 0.334, 0.5003, 0.5393], ["Ga", 0.4993, 0.8328, 0.5387], ["Ga", 0.5003, 0.3336, 0.5391], ["Ga", 0.666, 0.6658, 0.5394], ["Ga", 0.8331, 0.9989, 0.5387], ["Ga", 0.6666, 0.1666, 0.5393], ["Ga", 0.8342, 0.5002, 0.5382], ["Ga", 0.0009, 0.8346, 0.5381], ["Ga", 0.0007, 0.3339, 0.5386], ["N", 0.0, 0.5, 0.5253], ["N", 0.1667, 0.8333, 0.5253], ["N", 0.0, 0.0, 0.5253], ["N", 0.1667, 0.3333, 0.5253], ["N", 0.3333, 0.6667, 0.5253], ["N", 0.3333, 0.1667, 0.5253], ["N", 0.5, 0.5, 0.5253], ["N", 0.6667, 0.8333, 0.5253], ["N", 0.5, 0.0, 0.5253], ["N", 0.6667, 0.3333, 0.5253], ["N", 0.8333, 0.6667, 0.5253], ["N", 0.8333, 0.1667, 0.5253], ["Ga", 0.0, 0.5, 0.4839], ["Ga", 0.1667, 0.8333, 0.4839], ["Ga", 0.0, 0.0, 0.4839], ["Ga", 0.1667, 0.3333, 0.4839], ["Ga", 0.3333, 0.6667, 0.4839], ["Ga", 0.3333, 0.1667, 0.4839], ["Ga", 0.5, 0.5, 0.4839], ["Ga", 0.6667, 0.8333, 0.4839], ["Ga", 0.5, 0.0, 0.4839], ["Ga", 0.6667, 0.3333, 0.4839], ["Ga", 0.8333, 0.6667, 0.4839], ["Ga", 0.8333, 0.1667, 0.4839], ["N", 0.1667, 0.6667, 0.4703], ["N", 0.3333, 1.0, 0.4703], ["N", 0.1667, 0.1667, 0.4703], ["N", 0.3333, 0.5, 0.4703], ["N", 0.5, 0.8333, 0.4703], ["N", 0.5, 0.3333, 0.4703], ["N", 0.6667, 0.6667, 0.4703], ["N", 0.8333, 1.0, 0.4703], ["N", 0.6667, 0.1667, 0.4703], ["N", 0.8333, 0.5, 0.4703], ["N", 0.0, 0.8333, 0.4703], ["N", 1.0, 0.3333, 0.4703], ["Ga", 0.1667, 0.6667, 0.4289], ["Ga", 0.3333, 1.0, 0.4289], ["Ga", 0.1667, 0.1667, 0.4289], ["Ga", 0.3333, 0.5, 0.4289], ["Ga", 0.5, 0.8333, 0.4289], ["Ga", 0.5, 0.3333, 0.4289], ["Ga", 0.6667, 0.6667, 0.4289], ["Ga", 0.8333, 1.0, 0.4289], ["Ga", 0.6667, 0.1667, 0.4289], ["Ga", 0.8333, 0.5, 0.4289], ["Ga", 0.0, 0.8333, 0.4289], ["Ga", 1.0, 0.3333, 0.4289], ["N", 0.0, 0.5, 0.4154], ["N", 0.1667, 0.8333, 0.4154], ["N", 0.0, 0.0, 0.4154], ["N", 0.1667, 0.3333, 0.4154], ["N", 0.3333, 0.6667, 0.4154], ["N", 0.3333, 0.1667, 0.4154], ["N", 0.5, 0.5, 0.4154], ["N", 0.6667, 0.8333, 0.4154], ["N", 0.5, 0.0, 0.4154], ["N", 0.6667, 0.3333, 0.4154], ["N", 0.8333, 0.6667, 0.4154], ["N", 0.8333, 0.1667, 0.4154], ["Ga", 0.0, 0.5, 0.3739], ["Ga", 0.1667, 0.8333, 0.3739], ["Ga", 0.0, 0.0, 0.3739], ["Ga", 0.1667, 0.3333, 0.3739], ["Ga", 0.3333, 0.6667, 0.3739], ["Ga", 0.3333, 0.1667, 0.3739], ["Ga", 0.5, 0.5, 0.3739], ["Ga", 0.6667, 0.8333, 0.3739], ["Ga", 0.5, 0.0, 0.3739], ["Ga", 0.6667, 0.3333, 0.3739], ["Ga", 0.8333, 0.6667, 0.3739], ["Ga", 0.8333, 0.1667, 0.3739], ["N", 0.1667, 0.6667, 0.3604], ["N", 0.3333, 1.0, 0.3604], ["N", 0.1667, 0.1667, 0.3604], ["N", 0.3333, 0.5, 0.3604], ["N", 0.5, 0.8333, 0.3604], ["N", 0.5, 0.3333, 0.3604], ["N", 0.6667, 0.6667, 0.3604], ["N", 0.8333, 1.0, 0.3604], ["N", 0.6667, 0.1667, 0.3604], ["N", 0.8333, 0.5, 0.3604], ["N", 0.0, 0.8333, 0.3604], ["N", 1.0, 0.3333, 0.3604], ["H", 0.3333, 1.0, 0.3388], ["H", 0.1667, 0.1667, 0.3388], ["H", 0.3333, 0.5, 0.3388], ["H", 0.5, 0.8333, 0.3388], ["H", 0.6667, 0.6667, 0.3388], ["H", 0.6667, 0.1667, 0.3388], ["H", 0.8333, 0.5, 0.3388], ["H", 0.0, 0.8333, 0.3388], ["H", 1.0, 0.3333, 0.3388], ["Ga", 0.9985, 0.5038, 0.9991], ["Ga", 0.1631, 0.8384, 0.998], ["Ga", 0.0007, 0.0051, 0.0004], ["Ga", 0.1625, 0.325, 0.0051], ["Ga", 0.329, 0.6638, 0.9996], ["Ga", 0.3336, 0.1645, 0.0025], ["Ga", 0.4964, 0.4939, 0.0007], ["Ga", 0.6594, 0.8268, 0.9991], ["Ga", 0.4969, 0.9967, 0.0011], ["Ga", 0.6633, 0.3365, 0.9991], ["Ga", 0.8294, 0.6649, 0.9995], ["Ga", 0.8316, 0.1679, 0.9973], ["N", 0.166, 0.6713, 0.0123], ["N", 0.331, 0.9974, 0.0142], ["N", 0.1694, 0.1647, 0.0163], ["N", 0.3292, 0.4954, 0.0141], ["N", 0.4964, 0.8293, 0.0139], ["N", 0.4981, 0.3326, 0.0151], ["N", 0.6619, 0.6627, 0.0135], ["N", 0.8258, 0.9973, 0.0121], ["N", 0.6664, 0.1686, 0.012], ["N", 0.8313, 0.4991, 0.0138], ["N", 0.9955, 0.835, 0.0131], ["N", 0.9986, 0.3344, 0.0126], ["Ga", 0.1668, 0.6681, 0.054], ["Ga", 0.3325, 0.9989, 0.055], ["Ga", 0.1673, 0.1656, 0.0566], ["Ga", 0.3339, 0.5004, 0.0553], ["Ga", 0.4999, 0.8327, 0.0548], ["Ga", 0.5004, 0.3337, 0.0555], ["Ga", 0.6666, 0.6665, 0.0546], ["Ga", 0.8316, 0.9993, 0.054], ["Ga", 0.667, 0.1676, 0.054], ["Ga", 0.8327, 0.4999, 0.0546], ["Ga", 0.9994, 0.8334, 0.0543], ["Ga", 0.9985, 0.3337, 0.0548], ["N", 0.0, 0.5, 0.0685], ["N", 0.1667, 0.8333, 0.0685], ["N", 0.0, 0.0, 0.0685], ["N", 0.1667, 0.3333, 0.0685], ["N", 0.3333, 0.6667, 0.0685], ["N", 0.3333, 0.1667, 0.0685], ["N", 0.5, 0.5, 0.0685], ["N", 0.6667, 0.8333, 0.0685], ["N", 0.5, 0.0, 0.0685], ["N", 0.6667, 0.3333, 0.0685], ["N", 0.8333, 0.6667, 0.0685], ["N", 0.8333, 0.1667, 0.0685], ["Ga", 0.0, 0.5, 0.1099], ["Ga", 0.1667, 0.8333, 0.1099], ["Ga", 0.0, 0.0, 0.1099], ["Ga", 0.1667, 0.3333, 0.1099], ["Ga", 0.3333, 0.6667, 0.1099], ["Ga", 0.3333, 0.1667, 0.1099], ["Ga", 0.5, 0.5, 0.1099], ["Ga", 0.6667, 0.8333, 0.1099], ["Ga", 0.5, 0.0, 0.1099], ["Ga", 0.6667, 0.3333, 0.1099], ["Ga", 0.8333, 0.6667, 0.1099], ["Ga", 0.8333, 0.1667, 0.1099], ["N", 0.1667, 0.6667, 0.1235], ["N", 0.3333, 1.0, 0.1235], ["N", 0.1667, 0.1667, 0.1235], ["N", 0.3333, 0.5, 0.1235], ["N", 0.5, 0.8333, 0.1235], ["N", 0.5, 0.3333, 0.1235], ["N", 0.6667, 0.6667, 0.1235], ["N", 0.8333, 1.0, 0.1235], ["N", 0.6667, 0.1667, 0.1235], ["N", 0.8333, 0.5, 0.1235], ["N", 0.0, 0.8333, 0.1235], ["N", 1.0, 0.3333, 0.1235], ["Ga", 0.1667, 0.6667, 0.1649], ["Ga", 0.3333, 1.0, 0.1649], ["Ga", 0.1667, 0.1667, 0.1649], ["Ga", 0.3333, 0.5, 0.1649], ["Ga", 0.5, 0.8333, 0.1649], ["Ga", 0.5, 0.3333, 0.1649], ["Ga", 0.6667, 0.6667, 0.1649], ["Ga", 0.8333, 1.0, 0.1649], ["Ga", 0.6667, 0.1667, 0.1649], ["Ga", 0.8333, 0.5, 0.1649], ["Ga", 0.0, 0.8333, 0.1649], ["Ga", 1.0, 0.3333, 0.1649], ["N", 0.0, 0.5, 0.1784], ["N", 0.1667, 0.8333, 0.1784], ["N", 0.0, 0.0, 0.1784], ["N", 0.1667, 0.3333, 0.1784], ["N", 0.3333, 0.6667, 0.1784], ["N", 0.3333, 0.1667, 0.1784], ["N", 0.5, 0.5, 0.1784], ["N", 0.6667, 0.8333, 0.1784], ["N", 0.5, 0.0, 0.1784], ["N", 0.6667, 0.3333, 0.1784], ["N", 0.8333, 0.6667, 0.1784], ["N", 0.8333, 0.1667, 0.1784], ["Ga", 0.0, 0.5, 0.2199], ["Ga", 0.1667, 0.8333, 0.2199], ["Ga", 0.0, 0.0, 0.2199], ["Ga", 0.1667, 0.3333, 0.2199], ["Ga", 0.3333, 0.6667, 0.2199], ["Ga", 0.3333, 0.1667, 0.2199], ["Ga", 0.5, 0.5, 0.2199], ["Ga", 0.6667, 0.8333, 0.2199], ["Ga", 0.5, 0.0, 0.2199], ["Ga", 0.6667, 0.3333, 0.2199], ["Ga", 0.8333, 0.6667, 0.2199], ["Ga", 0.8333, 0.1667, 0.2199], ["N", 0.1667, 0.6667, 0.2334], ["N", 0.3333, 1.0, 0.2334], ["N", 0.1667, 0.1667, 0.2334], ["N", 0.3333, 0.5, 0.2334], ["N", 0.5, 0.8333, 0.2334], ["N", 0.5, 0.3333, 0.2334], ["N", 0.6667, 0.6667, 0.2334], ["N", 0.8333, 1.0, 0.2334], ["N", 0.6667, 0.1667, 0.2334], ["N", 0.8333, 0.5, 0.2334], ["N", 0.0, 0.8333, 0.2334], ["N", 1.0, 0.3333, 0.2334], ["H", 0.3333, 1.0, 0.255], ["H", 0.1667, 0.1667, 0.255], ["H", 0.3333, 0.5, 0.255], ["H", 0.5, 0.8333, 0.255], ["H", 0.6667, 0.6667, 0.255], ["H", 0.6667, 0.1667, 0.255], ["H", 0.8333, 0.5, 0.255], ["H", 0.0, 0.8333, 0.255], ["H", 1.0, 0.3333, 0.255], ["O", 0.7297, 0.8388, 0.7219], ["Ti", 0.0097, 0.5339, 0.8278], ["O", 0.2825, 0.3028, 0.8251], ["Ti", 0.1679, 0.8326, 0.809], ["O", 0.6148, 0.7748, 0.9608], ["O", 0.4701, 0.4885, 0.6987], ["O", 0.5038, 0.6613, 0.9165], ["O", 0.1272, 0.7147, 0.8385], ["O", 0.0626, 0.218, 0.9198], ["O", 0.3192, 0.8506, 0.7875], ["Ti", 0.8455, 0.528, 0.6513], ["O", 0.994, 0.5314, 0.9612], ["O", 0.9879, 0.4007, 0.7954], ["O", 0.7558, 0.3137, 0.7347], ["O", 0.4728, 0.4867, 0.9603], ["O", 0.0155, 0.5114, 0.6326], ["Ti", 0.342, 0.9948, 0.651], ["O", 0.7188, 0.3887, 0.6308], ["O", 0.1747, 0.959, 0.6764], ["O", 0.7141, 0.9999, 0.6721], ["O", 0.6294, 0.819, 0.6317], ["Si", 0.8948, 0.904, 0.7159], ["Ti", 0.7153, 0.2657, 0.9008], ["O", 0.5409, 0.1842, 0.92], ["Si", 0.1704, 0.1713, 0.9059], ["O", 0.6535, 0.2881, 0.8672], ["Ti", 0.6651, 0.8452, 0.9171], ["Si", 0.8954, 0.8462, 0.8118], ["Ti", 0.4664, 0.9925, 0.9269], ["Si", 0.9444, 0.1234, 0.9442], ["O", 0.719, 0.5781, 0.6654], ["O", 0.309, 0.2227, 0.6967], ["Si", 0.6828, 0.427, 0.8506], ["O", 0.0426, 0.1124, 0.9683], ["Si", 0.4348, 0.1871, 0.7597], ["O", 0.4965, 0.3214, 0.738], ["Si", 0.392, 0.3544, 0.7188], ["O", 0.4946, 0.5203, 0.7944], ["O", 0.9861, 0.9835, 0.6331], ["O", 0.055, 0.4357, 0.8541], ["O", 0.8477, 0.2156, 0.8885], ["O", 0.1494, 0.5099, 0.6783], ["Ti", 0.8951, 0.0737, 0.6591], ["Ti", 0.9844, 0.2577, 0.8651], ["O", 0.2556, 0.6042, 0.766], ["O", 0.7876, 0.1619, 0.777], ["O", 0.2988, 0.0585, 0.7446], ["O", 0.3948, 0.2392, 0.7875], ["Si", 0.6916, 0.1647, 0.7515], ["O", 0.4753, 0.454, 0.6332], ["O", 0.7451, 0.7814, 0.7948], ["O", 0.6754, 0.0597, 0.7265], ["O", 0.9922, 0.058, 0.7298], ["O", 0.8352, 0.9727, 0.9314], ["Si", 0.4712, 0.6297, 0.9494], ["Si", 0.7156, 0.7003, 0.8609], ["O", 0.0371, 0.6084, 0.7293], ["Si", 0.9424, 0.6659, 0.7146], ["O", 0.0185, 0.7355, 0.9167], ["O", 0.0443, 0.2094, 0.7821], ["O", 0.5929, 0.3247, 0.6877], ["Si", 0.4325, 0.3667, 0.8093], ["Ti", 0.1562, 0.1179, 0.8349], ["O", 0.4227, 0.0414, 0.6873], ["O", 0.917, 0.9193, 0.6814], ["O", 0.8574, 0.7647, 0.8418], ["Si", 0.5819, 0.6832, 0.8056], ["O", 0.1237, 0.0117, 0.9141], ["Ti", 0.0728, 0.5363, 0.763], ["O", 0.1589, 0.3743, 0.6322], ["Si", 0.1433, 0.8854, 0.9276], ["Si", 0.5732, 0.8892, 0.654], ["O", 0.8321, 0.4865, 0.8341], ["Si", 0.3851, 0.7622, 0.7736], ["Ti", 0.4716, 0.3058, 0.9415], ["O", 0.0115, 0.8305, 0.7942], ["O", 0.3339, 0.2768, 0.9111], ["O", 0.2716, 0.3424, 0.7401], ["O", 0.9053, 0.693, 0.6287], ["O", 0.9774, 0.6934, 0.6804], ["O", 0.1168, 0.1713, 0.8715], ["O", 0.9797, 0.2243, 0.6843], ["O", 0.3364, 0.6302, 0.962], ["O", 0.9815, 0.0132, 0.8198], ["O", 0.297, 0.6532, 0.6319], ["Ti", 0.5438, 0.4443, 0.667], ["O", 0.7799, 0.5468, 0.7194], ["O", 0.6867, 0.5472, 0.871], ["Ti", 0.9023, 0.586, 0.9387], ["O", 0.8664, 0.1515, 0.6298], ["O", 0.8565, 0.1901, 0.9584], ["O", 0.481, 0.9747, 0.9631], ["O", 0.0551, 0.637, 0.7898], ["O", 0.0309, 0.3604, 0.7363], ["O", 0.548, 0.139, 0.7654], ["Ti", 0.0019, 0.3839, 0.6978], ["Ti", 0.5899, 0.879, 0.7149], ["O", 0.8222, 0.6558, 0.9611], ["O", 0.2224, 0.0047, 0.8296], ["O", 0.5576, 0.379, 0.8284], ["O", 0.4926, 0.9617, 0.6354], ["O", 0.7355, 0.8063, 0.8855], ["O", 0.2896, 0.9073, 0.9145], ["O", 0.4631, 0.8162, 0.7431], ["O", 0.8539, 0.4107, 0.6852], ["O", 0.8993, 0.1885, 0.8303], ["O", 0.9621, 0.811, 0.7272], ["Si", 0.924, 0.2322, 0.7975], ["O", 0.8035, 0.435, 0.9129], ["Ti", 0.0128, 0.8503, 0.6544], ["Ti", 0.086, 0.2308, 0.7454], ["Ti", 0.2905, 0.056, 0.7057], ["O", 0.6314, 0.3605, 0.962], ["O", 0.3487, 0.1839, 0.9638], ["O", 0.3785, 0.1463, 0.6327], ["O", 0.1737, 0.8631, 0.6314], ["Si", 0.7257, 0.3889, 0.7083], ["O", 0.4825, 0.8064, 0.6816], ["Si", 0.1625, 0.5135, 0.6437], ["O", 0.1485, 0.8853, 0.9617], ["O", 0.494, 0.7556, 0.7954], ["O", 0.5887, 0.6784, 0.8397], ["O", 0.5901, 0.9559, 0.9085]]}, "definitions": "The barrier for holes is the channel's valence edge less the insulator's, and that for electrons is the insulator's conduction edge less the channel's. By our own rule, the glass's valence edge passes over one filled level for every 20 anions, which in oxides usually puts it 0.2 to 0.7 eV under the highest, and with nitrogen can put it further. Its conduction edge passes over up to as many empty levels that are spread over fewer than ten atoms.", "run_times": ["r²SCAN and HSE06 on the channel's crystal (4 atoms): 11 s on 16 vCPUs (Intel Xeon).", "melt, quench and vibrations of the glass with PET-MAD, 6 runs (108 atoms): 1,523 to 1,794 s each on 4 vCPUs (AMD EPYC).", "r²SCAN relaxation of the glass in the DFT code, 6 runs (108 atoms): 120 to 545 s each on 16 vCPUs (AMD EPYC, Intel Xeon).", "levels of the glass in the DFT code, once with HSE06 and twice with dielectric-dependent PBE0, 6 runs (108 atoms): 301 to 599 s each on 16 vCPUs (AMD EPYC, Intel Xeon).", "melt and quench of the insulator on the channel with PET-MAD, 10 runs (291 atoms): 601 to 1,738 s each on 16 vCPUs (AMD EPYC, Intel Xeon).", "r²SCAN relaxation of the stack in the DFT code, 10 runs (381 atoms): 398 to 721 s each on 16 vCPUs (AMD EPYC, Intel Xeon)."]}